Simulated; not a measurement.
{"formula": "GdVO3", "space_group": "Pnma", "property": "electronic permittivity and Born charges", "method": {"name": "HSE06 perturbation theory, with the ions held, on the structure from r²SCAN+U (U = 1 eV on V), in its magnetic order", "program": "dft", "known_error": "In our tests of HSE06 on 15 magnetic insulators, beside four in which it gave no value or didn't finish, the electronic permittivity was typically 6% from the measured one, and no crystal's mean error was much over 10%, except in two compounds of Eu, whose values were 20 and 51% too high."}, "notes": ["The indices and the reflectance, at normal incidence, hold well below the gap and above the vibrations, and the polarisability is by Clausius and Mossotti's relation. A single permittivity is a mean over directions, and the single index and the reflectance follow from the mean electronic permittivity. The principal indices are listed lowest first, and the birefringence is their spread.", "Tensors have x along a and y in the plane of a and b, and a Born tensor is that of the atom at its site's listed position, with a row for each direction of the field. An element's sites are numbered in the structure's order.", "The structure's stability wasn't tested in HSE06.", "The remaining notes are on the crystal's structure and ground state.", "In our tests on oxides, the gap in r²SCAN with a U missed measured ones by 0.5 eV on average, and was about as often too wide as too narrow.", "r²SCAN+U can choose the wrong magnetic order, or give one to a crystal that really has none."], "caution": "Some of these results are doubtful; see the notes after them.", "structure": {"cell": {"a": 5.702, "b": 7.59, "c": 5.33}, "sites": [["Gd", "4c", 0.0676, 0.25, 0.4821], ["V", "4a", 0, 0, 0], ["O", "4c", 0.4625, 0.25, 0.6054], ["O", "8d", 0.1918, 0.5531, 0.6988]], "relaxed_in": "r²SCAN+U (U = 1 eV on V)", "starting_structure": "a calculated one from the Materials Project"}, "values": {"electronic_permittivity": 4.81, "refractive_index": 2.19, "principal_refractive_indices": [2.18, 2.181, 2.218], "birefringence": 0.037, "reflectance_below_the_gap": 0.14, "electronic_polarisability_Å3_per_formula_unit": 7.7, "electronic_permittivity_tensor": [[4.75, 0, 0], [0, 4.76, 0], [0, 0, 4.92]], "born_charges_e": [{"site": "Gd", "mean": 3.97, "tensor": [[3.97, 0, 0.02], [0, 3.82, 0], [0.41, 0, 4.13]]}, {"site": "V", "mean": 3.55, "tensor": [[3.21, -0.34, -0.57], [-0.43, 3.81, -0.23], [-0.39, 0.05, 3.62]]}, {"site": "O1", "mean": -2.59, "tensor": [[-1.93, 0, -0.51], [0, -3.42, 0], [-0.48, 0, -2.41]]}, {"site": "O2", "mean": -2.47, "tensor": [[-2.63, 0.08, 0.56], [0.07, -2.1, -0.02], [0.52, -0.03, -2.67]]}]}, "ground_state": {"method": "r²SCAN+U", "program": "dft", "energy_above_hull_meV_per_atom": 0, "magnetic_order": "ferrimagnetic"}, "notes_on_the_results": {"notes": ["Where the gap without exact exchange is narrow or closed, as it is here, HSE06's electronic permittivity can be far off."]}, "run_times": {"this_property": ["HSE06 single point (20 atoms, 36 k-points, spin-polarised): 25 min on 16 vCPUs (Intel Xeon).", "HSE06 DFPT permittivity and Born charges with their ground state (20 atoms, 36 k-points, spin-polarised): 67 min on 16 vCPUs (Intel Xeon).", "Together these used 25 vCPU-hours."]}}